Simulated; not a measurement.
{"formula": "K3GdF6", "space_group": "P2_1/c", "property": "orbital make-up of the electronic states", "method": {"name": "r²SCAN, with Löwdin's projections of the states", "program": "our DFT code", "known_error": "In our tests on 61 crystals, our DFT code and VASP agreed within 0.05 eV on a centre and 1 point on a share nine times in ten, but another choice of orbitals often changes a share by 10 to 60% of itself, and typically moves a centre by 0.1 eV, or by 0.3 for an early metal's d and 0.7 for a metal's p."}, "notes": ["Our DFT code projects the states on free atoms' orbitals, made orthogonal by Löwdin's method, and our own script averages over energy, so counts and shares are approximate.", "A shell's centre is the mean energy of the middle 80% of its filled states, over all its element's atoms, and its marks are the means around their 10% and 90% points. Its count includes its share of the bonds, so a formally empty shell has one too.", "What a shell has below the lowest energy that is counted, as in the 2s bands of N, O and F, is left out, so its count can be short.", "r²SCAN puts Gd's filled 4f states about 3 eV too high, and its empty ones too low.", "Energies are from the valence-band top, and states are counted down to −12 eV, or −17 for K 3p. A shell may have gaps between its marks, so its centre is a mean and needn't be a level. Weight in a distant band can pull a mark far out, and the centre too.", "The shares of the highest filled and the lowest empty state are means over any states that are degenerate with them. Those within 0.3 eV can differ, since a flatter band nearby can outweigh that state.", "The rest of the states lies in shells that aren't named, such as most elements' outer s, or in no orbital, as between the atoms. Most metals' empty p shells aren't projected on, so their neighbours' counts and shares take in part of that weight.", "The d shell of Gd is wide enough to take in part of the neighbours' states, so its weight in the filled states can be too high.", "These states are calculated without spin–orbit coupling, which would split Gd 4f.", "The remaining notes are on the crystal's structure and ground state.", "The gap of a halide in r²SCAN is typically 25 to 35% too narrow, by our tests.", "r²SCAN can choose the wrong magnetic order, or give one to a crystal that really has none."], "caution": "The crystal's structure or ground state is in some doubt; see the notes after the results.", "values": {"filled_shells": {"K 3p": {"electrons_per_atom": 6.0, "centre_eV": -10.06, "lower_mark_eV": -10.2, "upper_mark_eV": -9.7}, "Gd 5d": {"electrons_per_atom": 1.0, "centre_eV": -1.97, "lower_mark_eV": -2.2, "upper_mark_eV": -1.7}, "Gd 4f": {"electrons_per_atom": 7.1, "centre_eV": -0.64, "lower_mark_eV": -1.6, "upper_mark_eV": -0.1}, "F 2p": {"electrons_per_atom": 5.7, "centre_eV": -1.42, "lower_mark_eV": -2.1, "upper_mark_eV": -0.8}}, "shares_within_0.3_eV_of_the_valence_band_top_percent": {"Gd 4f": 62, "F 2p": 37, "the rest": 1}, "shares_within_0.3_eV_of_the_conduction_band_bottom_percent": {"Gd 4f": 98, "F 2p": 1, "the rest": 1}, "shares_of_the_highest_filled_state_percent": {"Gd 4f": 59, "F 2p": 40, "the rest": 1}, "shares_of_the_lowest_empty_state_percent": {"Gd 4f": 99, "the rest": 1}, "other_spins_edge_below_the_valence_band_top_eV": 0.84, "other_spins_edge_above_the_conduction_band_bottom_eV": 0.13, "top_and_bottom_have_opposite_spins": true}, "structure": {"cell": {"a": 6.335, "b": 6.612, "c": 10.871, "beta": 124.03}, "sites": [["K", "2a", 0, 0, 0], ["K", "4e", 0.2208, 0.0566, 0.7422], ["Gd", "2d", 0.5, 0, 0.5], ["F", "4e", 0.1645, 0.1798, 0.4474], ["F", "4e", 0.2467, 0.7296, 0.4203], ["F", "4e", 0.3984, 0.0671, 0.2728]], "relaxed_in": "r²SCAN", "starting_structure": "a calculated one from the Materials Project"}, "ground_state": {"method": "r²SCAN", "program": "our DFT code", "energy_above_hull_meV_per_atom": 33, "magnetic_order": "ferromagnetic", "kind_of_order_is_decided_in_this_method": false}, "notes_on_the_results": {"notes": ["The highest energy at which K 3p holds most of the states is −9.72 eV, and the next band begins 7.35 eV above that.", "The remaining notes are on the crystal's structure and ground state.", "The magnetic order is undecided, since the lowest states are too close to rank with confidence."]}, "run_times": {"this_property": ["Our DFT code, r²SCAN single point with density of states (20 atoms, 48 k-points, 486-point k-mesh for the density of states, spin-polarised): 84 s on 16 vCPUs (AMD EPYC)."]}}